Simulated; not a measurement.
{"material": "GaN with Mg on 33.3% of the cation sites and Ta on 16.7% of the cation sites, stress-free", "series": ["GaN with 16 Mg on cation sites and 8 X on cation sites, in a cell of 48 formula units, stress-free: the element X changes", "GaN with 2n Mg on cation sites and n Ta on cation sites, in a cell of 48 formula units, stress-free: the number n changes", "GaN with 16 X on cation sites and 8 Ta on cation sites, in a cell of 48 formula units, stress-free: the element X changes"], "method": "Plane-wave PAW DFT in our DFT code, with static nuclei, in a neutral periodic cell of 48 formula units, Ga24Mg16Ta8N48. Structures were searched with the learned potential PET-MAD, which also proposed the steps, and relaxed on r²SCAN+rVV10's forces at the k-point (¼, ¼, ¼). Values in r²SCAN, PBEsol and LDA are each relaxed again in that functional, on its own lattice, and HSE06's are single points on the r²SCAN+rVV10 structures. Energies, gaps and charges are taken on four k-points that include Γ, after a search for lower electronic states, which also tries spin in the main method, and in the others if the gap is narrow. A gap is between the last filled and the first empty level there, a defect's included. The smooth cutoff is centred at 570 eV, or 510 eV in HSE06. The cell's size and c/a are free, and it keeps its hexagonal shape. The cations are in one fixed quasi-random arrangement. Coordinations are Hoppe's effective ones, with their weighted bond lengths. The dopants' and vacancies' sites aren't searched again in the reversed state, so it can differ in energy. Uniform reversal is a climbing elastic band on which the columns of atoms along c are held in step. The atoms are otherwise free. A barrier is its top over the starting state. That top wasn't tested for a second unstable direction, so a lower way may lie beside it. The polarisation is half the charge that a reversal moves along c, by Berry phases. Those phases, and the images' and the reversed state's energies, are at (¼, ¼, ¼). The steepest slope is the field along c at which the band's own path would run downhill throughout. Nothing is relaxed in a field, so it only estimates the intrinsic coercive field. Real films switch by nuclei and moving walls, at lower fields. The free path holds no atoms, and its barrier depends on the cell's size. It was searched with PET-MAD, on which its way between the saddles rests. The other methods have only the saddle that is highest in the main one.", "known_errors": ["The checks against measurements give mean differences, for r²SCAN+rVV10 unless another method is named. Our marks were set beforehand. A value's is in brackets, and changes between compositions or stresses have to be within 50% of their size, with 80% going the right way.", "The polarisation, against the remanent one of AlScN, AlBN, AlYN, AlGdN, GaScN and ZnMgO films: 7% off on 15 values (mark 10%); the changes are 37% off; 6 of 6 go the right way. This met our marks.", "The steepest slope of a uniform reversal's energy against its polarisation, in stress-free cells, against alloy films' coercive fields: 4.0 times as large on 9 values (mark 50%). This missed our marks. In clamped AlScN it's 6 times. Films switch by nuclei and moving walls.", "That slope's relative changes, against those of coercive fields: the changes are 39% off; 12 of 14 go the right way. This met our marks.", "Barriers have no measured values. Other dopants weren't checked, nor the effects of vacancies.", "VASP's r²SCAN+rVV10 differs by 1% on 6 barriers (of 228 meV per formula unit on average).", "In undoped crystals, on 24 barriers (of 409 meV per formula unit on average), the differences from the RPA are 3% for r²SCAN+rVV10, 4% for r²SCAN, 8% for PBEsol, 4% for LDA and 2% for HSE06.", "The free path is searched twice, the second time harder, and the lower sound one is kept. ", "Our DFT code warns that the Berry phases' mesh is coarse, but 2×2×4 k-points changed 7 polarisations by 0.2% at most.", "Another quasi-random arrangement of the dopants changed 12 uniform barriers by 4% on average, and 19 meV per formula unit at most."], "starting_state": {"r²SCAN+rVV10": {"a_A": 3.3, "c_A": 5.19, "c_over_a": 1.573, "mean_u": 0.385, "least_and_most_buckling_of_a_column_A": [0.46, 0.74], "volume_per_cation_site_A3": 24.48, "by_element": {"Ga": {"coordination": 3.8, "bond_A": 1.951, "bader_charge_e": 1.64}, "Ta": {"coordination": 3.9, "bond_A": 1.947, "bader_charge_e": 2.49}, "Mg": {"coordination": 3.9, "bond_A": 2.054, "bader_charge_e": 1.7}, "N": {"coordination": 3.8, "bond_A": 1.982, "bader_charge_e": -1.8}}}, "gap_eV": {"r²SCAN+rVV10": 1.86, "HSE06": 2.66}}, "uniform_reversal": {"by the layered hexagonal structure": {"motion": "Each buckled layer flattens, and buckles the other way.", "barrier_meV_per_formula_unit": {"r²SCAN+rVV10": 111.1, "r²SCAN": 124.6, "PBEsol": 99.3, "LDA": 93.9, "HSE06": 120.1}, "polarisation_uC_per_cm2": {"r²SCAN+rVV10": 117.9, "r²SCAN": 117.8, "PBEsol": 117.5, "LDA": 119.2}, "steepest_slope_as_a_field_there_and_back_MV_per_cm": {"r²SCAN+rVV10": [11.9, 14.4], "r²SCAN": [13.6, 16.3], "PBEsol": [10.6, 13.3], "LDA": [9.9, 12.6]}, "reversed_state's_energy_meV_per_formula_unit": {"r²SCAN+rVV10": -7.6, "r²SCAN": -7.1, "PBEsol": -8.0, "LDA": -8.8}, "r²SCAN+rVV10": {"anions'_mean_travel_against_the_cations_A": 1.178, "effective_charge_of_an_anion_over_that_travel_e": -3.06, "images": {"charge_switched_uC_per_cm2": [0.0, 7.6, 18.2, 33.3, 54.3, 83.3, 121.2, 157.4, 185.1, 205.4, 219.6, 229.1, 235.9], "energy_meV_per_formula_unit": [0.0, 7.5, 26.2, 52.3, 79.4, 101.7, 110.8, 103.7, 81.5, 51.0, 21.6, 0.8, -7.6], "largest_force_left_eV_per_A": 0.05}}, "top": {"r²SCAN+rVV10": {"a_A": 3.47, "c_A": 4.43, "c_over_a": 1.277, "mean_u": 0.5006, "least_and_most_buckling_of_a_column_A": [-0.02, 0.16], "volume_per_cation_site_A3": 23.1, "by_element": {"Ga": {"coordination": 4.3, "bond_A": 2.006, "bader_charge_e": 1.69}, "Ta": {"coordination": 4.5, "bond_A": 2.006, "bader_charge_e": 2.55}, "Mg": {"coordination": 4.6, "bond_A": 2.108, "bader_charge_e": 1.71}, "N": {"coordination": 4.4, "bond_A": 2.039, "bader_charge_e": -1.84}}}, "gap_eV": {"r²SCAN+rVV10": 1.86, "HSE06": 2.56}}}}, "lowest_free_path_found": {"search": "PET-MAD relaxed 10 paths, towards 1 reversed state. The one that was kept, by its r²SCAN+rVV10 top, began as the route by the layered hexagonal structure, taken by single columns. It has 16 high summits in PET-MAD, of which r²SCAN+rVV10 refined 1.", "barrier_meV_per_formula_unit": {"r²SCAN+rVV10": 49.9, "r²SCAN": 46.7, "PBEsol": 45.8, "LDA": 48.9, "HSE06": 44.5}, "r²SCAN+rVV10": {"barrier_eV_per_cell": 2.4, "barrier_over_the_lowest_uniform_one": 0.45, "columns_at_the_top": {"under a fifth of the way": 13, "on their way": 1, "over four fifths of the way": 10}}, "top": {"r²SCAN+rVV10": {"a_A": 3.317, "c_A": 5.206, "c_over_a": 1.569, "mean_u": 0.4856, "least_and_most_buckling_of_a_column_A": [-0.68, 0.73], "volume_per_cation_site_A3": 24.8, "by_element": {"Ga": {"coordination": 3.8, "bond_A": 1.949, "bader_charge_e": 1.65}, "Ta": {"coordination": 3.9, "bond_A": 1.946, "bader_charge_e": 2.49}, "Mg": {"coordination": 3.8, "bond_A": 2.06, "bader_charge_e": 1.7}, "N": {"coordination": 3.8, "bond_A": 1.981, "bader_charge_e": -1.8}}}, "gap_eV": {"r²SCAN+rVV10": 1.95, "HSE06": 2.71}}}, "changes": {"from": "GaN, stress-free", "the barrier to uniform reversal by the layered hexagonal structure, in meV per formula unit": {"r²SCAN+rVV10": -379.1, "r²SCAN": -370.8, "PBEsol": -368.8, "LDA": -393.1, "HSE06": -369.6, "methods_agree_on_the_sign": "yes"}, "the barrier on the lowest free path found, in meV per formula unit": {"r²SCAN+rVV10": -76.3, "r²SCAN": -73.3, "PBEsol": -72.7, "LDA": -77.7, "HSE06": -71.9, "methods_agree_on_the_sign": "yes"}, "the polarisation that reverses by the layered hexagonal structure, in μC/cm²": {"r²SCAN+rVV10": -16.3, "r²SCAN": -15.7, "PBEsol": -16.2, "LDA": -17.4, "methods_agree_on_the_sign": "yes"}}, "r²SCAN+rVV10_structure_at_the_top_by_the_layered_hexagonal_structure": {"cell_A": [[10.41, 0.0, 0.0], [0.0, 12.021, 0.0], [0.0, 0.0, 8.859]], "fractional_positions": {"Ga": "0.9909 0.0057 0.9690; 0.1645 0.2530 0.9721; 0.9892 0.9994 0.4704; 0.1720 0.2568 0.4687; 0.9979 0.1723 0.7148; 0.1606 0.4209 0.7238; 0.9937 0.6591 0.1914; 0.9993 0.4951 0.4608; 0.9848 0.6561 0.7494; 0.3367 0.1619 0.2134; 0.5041 0.4187 0.2150; 0.5039 0.2535 0.4726; 0.4988 0.9194 0.2137; 0.5104 0.9203 0.7269; 0.8339 0.2552 0.9596; 0.6680 0.9997 0.4848; 0.8274 0.2545 0.4827; 0.6684 0.1657 0.7322; 0.8381 0.4211 0.7239; 0.6689 0.4926 0.9621; 0.8303 0.9126 0.2123; 0.6708 0.4945 0.4795; 0.8323 0.7486 0.4797; 0.6746 0.6600 0.7260", "Ta": "0.0010 0.1653 0.2287; 0.1547 0.7500 0.4658; 0.1622 0.9255 0.7350; 0.3321 0.1696 0.7271; 0.3346 0.6676 0.2073; 0.3351 0.6658 0.7340; 0.6642 0.1605 0.2114; 0.6721 0.6605 0.2169", "Mg": "0.1680 0.4192 0.2180; 0.0010 0.4931 0.9784; 0.1557 0.7551 0.9759; 0.1668 0.9231 0.2264; 0.3372 0.9993 0.9802; 0.5017 0.2550 0.9701; 0.3408 0.0026 0.4610; 0.5047 0.4182 0.7249; 0.3349 0.4916 0.9712; 0.5094 0.7527 0.9644; 0.3351 0.4951 0.4708; 0.5074 0.7530 0.4782; 0.6706 0.9979 0.9561; 0.8359 0.4175 0.2194; 0.8343 0.7532 0.9614; 0.8321 0.9158 0.7249", "N": "0.9942 0.0064 0.2265; 0.1713 0.2385 0.2247; 0.9980 0.1687 0.4683; 0.1626 0.4128 0.4808; 0.0023 0.0106 0.7141; 0.1625 0.2489 0.7171; 0.9984 0.1695 0.9778; 0.1677 0.4069 0.9626; 0.0010 0.5065 0.2329; 0.1642 0.7460 0.2277; 0.9987 0.6680 0.4759; 0.1522 0.9151 0.4708; 0.9995 0.5011 0.7084; 0.1671 0.7570 0.7158; 0.9990 0.6637 0.9677; 0.1549 0.9258 0.9543; 0.3406 0.0019 0.2225; 0.4993 0.2420 0.2207; 0.3355 0.1777 0.4827; 0.5094 0.4120 0.4585; 0.3252 0.0049 0.7175; 0.5026 0.2419 0.7233; 0.3245 0.1711 0.9591; 0.5088 0.4202 0.9844; 0.3408 0.5106 0.2224; 0.5012 0.7509 0.2224; 0.3225 0.6741 0.4715; 0.5098 0.9204 0.4892; 0.3299 0.5082 0.7210; 0.5036 0.7338 0.7220; 0.3295 0.6715 0.9721; 0.5016 0.9170 0.9534; 0.6609 0.9983 0.2252; 0.8339 0.2411 0.2263; 0.6690 0.1686 0.4621; 0.8333 0.4124 0.4774; 0.6700 0.0090 0.7184; 0.8336 0.2483 0.7205; 0.6776 0.1707 0.9841; 0.8293 0.4112 0.9673; 0.6664 0.5019 0.2273; 0.8364 0.7460 0.2283; 0.6737 0.6607 0.4615; 0.8317 0.9162 0.4561; 0.6760 0.5016 0.7195; 0.8317 0.7448 0.7153; 0.6705 0.6571 0.9848; 0.8423 0.9210 0.9844"}}, "run_times": ["one route's r²SCAN+rVV10 relaxations and elastic bands in our DFT code, with starts and steps from PET-MAD (96 atoms): 1,637 s on 8 vCPUs (Intel Xeon).", "a search for paths with PET-MAD, and its r²SCAN+rVV10 saddles in our DFT code, 2 runs (96 atoms): 2,289 to 5,432 s each on 16 vCPUs (AMD EPYC).", "r²SCAN+rVV10 single points in our DFT code, with a search for lower electronic states and Bader charges (96 atoms): 1,443 s on 8 vCPUs (Intel Xeon).", "the phases, bands and saddle relaxed again in r²SCAN, in our DFT code, with steps from PET-MAD (96 atoms): 1,796 s on 8 vCPUs (Intel Xeon).", "r²SCAN single points in our DFT code, with a search for lower electronic states (96 atoms): 426 s on 8 vCPUs (AMD EPYC).", "the phases, bands and saddle relaxed again in PBEsol, in our DFT code, with steps from PET-MAD (96 atoms): 1,394 s on 8 vCPUs (Intel Xeon).", "PBEsol single points in our DFT code, with a search for lower electronic states (96 atoms): 216 s on 8 vCPUs (Intel Xeon).", "the phases, bands and saddle relaxed again in LDA, in our DFT code, with steps from PET-MAD (96 atoms): 720 s on 8 vCPUs (Intel Xeon).", "LDA single points in our DFT code, with a search for lower electronic states (96 atoms): 102 s on 8 vCPUs (AMD EPYC).", "HSE06 single points in our DFT code, with a search for lower electronic states (96 atoms): 72 s on one H100.", "r²SCAN+rVV10 single points in our DFT code, with a search for lower electronic states and Berry phases (96 atoms): 952 s on 8 vCPUs (Intel Xeon).", "r²SCAN single points in our DFT code, with a search for lower electronic states and Berry phases (96 atoms): 867 s on 8 vCPUs (Intel Xeon).", "PBEsol single points in our DFT code, with a search for lower electronic states and Berry phases (96 atoms): 202 s on 8 vCPUs (AMD EPYC).", "LDA single points in our DFT code, with a search for lower electronic states and Berry phases (96 atoms): 481 s on 8 vCPUs (Intel Xeon)."]}